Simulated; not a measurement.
{"formula": "YMn2AlO2(BO3)2", "space_group": "Pc", "property": "relaxed structure and formation energy", "method": {"name": "r²SCAN+U (U = 1.7 eV on Mn)", "program": "dft", "known_error": "On oxides and halides with a U in our tests, it missed measured formation enthalpies by 0.03 eV per atom and volumes by 1% on average. Its competing phases and elements may have used any of our builds. Put on one zero, their energies agreed within 0.13 meV per atom in nine of ten, but about one magnetic run in fifty ended in another state."}, "notes": ["A learned potential took the relaxation's first steps, and DFT finished it. No distortion of lower symmetry was looked for, except any that an order of spins or orbitals brings, so the crystal may be unstable against one.", "The hull is built from a list of measured and predicted phases of these elements, in the same method. Most of those were relaxed by a learned potential and then loosely by DFT, which in a few left the potential's cell as it was.", "The energies of the metals with a U, and of O₂, F₂ and Cl₂, each have a shift that is fitted to measured formation enthalpies.", "A label such as Mn1 counts that element's sites, in the structure's order.", "Its gap is called direct or indirect in the zone of the magnetic cell, which is twice as large as the crystal's primitive cell and folds its bands.", "In our tests on oxides of divalent Mn or Ni, the gap in r²SCAN with a U was mostly too narrow, by up to 1.8 eV.", "r²SCAN+U can choose the wrong magnetic order, or give one to a crystal that really has none."], "values": {"formation_energy_eV_per_atom": -2.853, "energy_above_hull_meV_per_atom": 67, "band_gap_eV": 3.19, "gap_is_direct": false, "least_direct_gap_eV": 3.26, "density_g_per_cm3": 4.12, "volume_Å3_per_atom": 10.81, "magnetic_order": "antiferromagnetic", "kind_of_order_is_decided_in_this_method": true, "net_moment_μB_per_formula_unit": 0.0, "dimensions_of_bonding": 3, "is_polar": true, "nearest_neighbours_Å": {"B–O": 1.36, "Al–O": 1.84, "Mn–O": 2.1, "Y–O": 2.17}, "neighbours": {"Y": "7 O at 2.17 to 2.38 Å", "Mn1": "7 O at 2.18 to 2.73 Å", "Mn2": "6 O at 2.10 to 2.29 Å [MnO₆ octahedron, angles 78 to 104°]", "Al": "5 O at 1.84 to 1.96 Å [distorted AlO₅ square pyramid]", "B1 and B2": "3 O at 1.36 to 1.39 Å", "O1": "2 Al at 1.87 and 1.96 Å, 1 Mn at 2.14 Å and 1 Y at 2.33 Å", "O2": "1 Al at 1.87 Å, 2 Y at 2.17 and 2.18 Å and 1 Mn at 2.18 Å", "O3": "1 B at 1.37 Å, 1 Mn at 2.22 Å and 2 Y at 2.37 Å", "O4 and O6": "1 B at 1.38 Å, 2 Mn at 2.23 to 2.29 Å and 1 Y at 2.31 to 2.38 Å", "O5": "1 B at 1.39 Å, 1 Al at 1.91 Å (B–O–Al 117°) and 2 Mn at 2.30 and 2.53 Å", "O7": "1 B at 1.38 Å, 1 Al at 1.84 Å (B–O–Al 146°) and 1 Mn at 2.18 Å", "O8": "1 B at 1.36 Å and 3 Mn (1 at 2.10, 1 at 2.13 and 1 at 2.73 Å)"}, "shortest_distances_of_other_pairs_Å": {"Mn–B": 2.83, "Y–Al": 3.11, "Mn–Al": 3.26, "Y–Y": 3.33, "Mn–Mn": 3.33, "Al–Al": 3.33, "Y–Mn": 3.43}, "lowest_mixture_of_other_formulas": [{"formula": "Mn3(BO3)2", "space_group": "Pnnm", "share_of_atoms": 0.393, "formation_energy_eV_per_atom": -2.359}, {"formula": "YBO3", "space_group": "Cmcm", "share_of_atoms": 0.357, "formation_energy_eV_per_atom": -3.466, "structure_is_from": "the Materials Project"}, {"formula": "MnAl2O4", "space_group": "Fd-3m", "share_of_atoms": 0.25, "formation_energy_eV_per_atom": -3.024, "structure_is_from": "the Materials Project"}], "energy_above_that_mixture_meV_per_atom": 67}, "structure": {"cell": {"a": 3.327, "b": 9.801, "c": 9.854, "beta": 109.53}, "sites": [["Y", "2a", 0, 0.1423, 0], ["Mn", "2a", 0.2496, 0.351, 0.7603], ["Mn", "2a", 0.4121, 0.1703, 0.4029], ["Al", "2a", 0.696, 0.3692, 0.1635], ["B", "2a", 0.7157, 0.0631, 0.715], ["B", "2a", 0.8731, 0.4184, 0.4607], ["O", "2a", 0.2206, 0.2799, 0.2042], ["O", "2a", 0.4816, 0.2845, 0.9839], ["O", "2a", 0.5765, 0.0143, 0.5765], ["O", "2a", 0.7416, 0.1998, 0.7512], ["O", "2a", 0.7665, 0.4829, 0.3273], ["O", "2a", 0.84, 0.0278, 0.3278], ["O", "2a", 0.8663, 0.4806, 0.5855], ["O", "2a", 0.9913, 0.2844, 0.4755]], "relaxed_in": "r²SCAN+U (U = 1.7 eV on Mn)", "before_relaxation": {"source": "a calculated one from the Materials Project", "space_group": "Pc", "cell": {"a": 3.374, "b": 9.892, "c": 9.954, "beta": 109.35}, "sites": [["Y", "2a", 0, 0.1414, 0], ["Mn", "2a", 0.2403, 0.3531, 0.7638], ["Mn", "2a", 0.4075, 0.1697, 0.4015], ["Al", "2a", 0.7012, 0.3684, 0.1633], ["B", "2a", 0.7198, 0.064, 0.7147], ["B", "2a", 0.877, 0.4185, 0.4602], ["O", "2a", 0.224, 0.2794, 0.2035], ["O", "2a", 0.484, 0.2833, 0.9849], ["O", "2a", 0.5783, 0.0156, 0.5768], ["O", "2a", 0.7316, 0.2002, 0.7522], ["O", "2a", 0.7733, 0.4834, 0.3268], ["O", "2a", 0.8606, 0.0267, 0.3271], ["O", "2a", 0.8793, 0.4822, 0.5848], ["O", "2a", 0.9826, 0.2841, 0.4733]]}}, "notes_on_the_results": {"notes": ["Through its 7 O, Y shares edges with 2 Y, 4 Mn, 2 Al and 1 B, and corners with 1 Mn and 2 B. Through its 7 O, Mn1 shares edges with 2 Y, 2 Mn, 1 Al and 1 B, and corners with 2 Mn, 2 Al and 4 B. Through its 6 O, Mn2 shares edges with 2 Y and 2 Mn, and corners with 1 Y, 2 Mn (Mn–O–Mn 114 to 118°), 2 Al and 5 B. Through its 5 O, Al shares edges with 2 Y and 1 Mn, and corners with 4 Mn, 2 Al (Al–O–Al 120°) and 2 B. Through its 3 O, B1 shares an edge with 1 Y, and corners with 2 Y and 5 Mn. Through its 3 O, B2 shares an edge with 1 Mn, and corners with 4 Mn and 2 Al.", "The formation energy is relative to hcp Y (ferromagnetic in r²SCAN, unlike the real metal; the moments lower that metal by about 40 meV per Y atom), Mn's fitted energy, fcc Al, α-rhombohedral B and O₂'s fitted energy.", "No other structure of this formula was found to lie lower.", "Occupations of the d shells' natural orbitals, out of 1 for each spin, with U = 1.7 eV on Mn: Mn1, majority 1.00 × 3, 0.99 × 2 and minority 0.08, 0.06, 0.04, 0.03, 0.02; Mn2, majority 1.00 × 3, 0.99 × 2 and minority 0.09, 0.08, 0.03 × 2, 0.02."]}, "run_times": {"relaxation_and_ground_state": ["The learned potential PET-OMat, first guess at the structure, which DFT may not use (28 atoms): 10 s on 4 vCPUs (AMD EPYC).", "r²SCAN+U single point, 25 runs (spin-polarised): from 11 s (28 atoms, 32 k-points, light settings) to 71 s (56 atoms, 72 k-points) on 16 vCPUs (AMD EPYC), summing to 8.7 min.", "r²SCAN+U relaxation, 2 runs (spin-polarised, 5 steps): 24 s (28 atoms, 32 k-points) and 2.1 min (56 atoms, 72 k-points) on 16 vCPUs (AMD EPYC).", "r²SCAN+U single point with band energies, 2 runs (56 atoms, 72 k-points, spin-polarised): 82 s (bands at 10 k-points) and 3.2 min (bands at 69 k-points) on 16 vCPUs (AMD EPYC).", "Together these used 4.2 vCPU-hours."]}}